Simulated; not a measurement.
{"formula": "Cu2ZrTe3", "space_group": "C2/m", "property": "point defect", "of": {"defect": "Zr vacancy"}, "method": {"name": "HSE06 supercell at one k-point, with the atoms held where r²SCAN+rVV10 left them after a search in PBEsol, and corrected for its size", "program": "VASP 6.6.1, with our DFT code for the band gap and the permittivities, our DFT code for the step to the valence-band top, and pydefect 0.10.1 for the correction", "known_error": "This sort of defect wasn't checked systematically, but donors' levels deeper than 0.1 eV were 0.3 eV from measured ones on average, and anion vacancies' 0.5 eV; those tests had no host whose gap r²SCAN closes. Any check of this hybrid's levels against measurement, here or in the notes, used r²SCAN's step from the supercell's highest filled level to the valence-band top. None was repeated with the hybrid's own step, which is used here. That step is calculated in our DFT code, and is taken to be the same in VASP."}, "notes": ["Charges from +2 to −4 were calculated, in a supercell of 48 atoms whose images lie 10.9 Å apart. There, at one mean-value k-point, away from Γ, VASP relaxed 48 defect structures with PBEsol, and then, with r²SCAN+rVV10, the best at each charge that the defect held. A relaxation stops, often at its first step in the second functional, once it is predicted to gain under 4 meV more in the first or 8 meV in the second, and that gain is counted. One that runs out of steps may have up to 50 meV left. The size correction (after Kumagai and Oba) uses a static permittivity of 11 to 21 by axis, from our DFT code's perturbation theory with r²SCAN. That functional gives this crystal next to no gap, so the permittivity is a rough one, from a coarse k-mesh that avoids the points of high symmetry, and with the response to a field in HSE06.", "Only the nearest neighbours are listed, so longer bonds may be left out.", "The remaining notes are on the crystal's structure and ground state.", "r²SCAN+rVV10 puts Cu's and Ag's filled d levels too high, so such a compound's gap is typically 0.6 to 1.1 eV too narrow, and can close."], "caution": "Some of these results are doubtful; see the notes after them.", "values": {"host_band_gap_eV": 0.3, "stable_charges": [0, -1, -2], "transition_levels": [{"charges": "0/-1", "above_valence_band_eV": null, "below_conduction_band_eV": null}, {"charges": "-1/-2", "above_valence_band_eV": null, "below_conduction_band_eV": null}]}, "structure": {"cell": {"a": 20.375, "b": 4.062, "c": 7.289, "beta": 98.83}, "sites": [["Cu", "4i", 0.0487, 0, 0.1482], ["Cu", "4i", 0.2857, 0, 0.576], ["Zr", "4i", 0.3539, 0, 0.9493], ["Te", "4i", 0.079, 0, 0.8171], ["Te", "4i", 0.2499, 0, 0.2204], ["Te", "4i", 0.4154, 0, 0.6372]], "relaxed_in": "r²SCAN+rVV10", "starting_structure": "a calculated one from the Materials Project"}, "ground_state": {"method": "r²SCAN+rVV10", "program": "our DFT code", "energy_above_hull_meV_per_atom": 0, "magnetic_order": "none"}, "notes_on_the_results": {"notes": ["VASP then ran HSE06 on four of the defect's structures and on the perfect cell, with the atoms held. Those are the states that were stable in r²SCAN or might become so, and the hybrid hasn't tested any other charge. The valence-band top is the perfect cell's highest level, moved by HSE06's own step from its k-point to the true top, and the gap of 0.3 eV is HSE06's by our DFT code. Spin–orbit coupling is left out, and may narrow that gap by up to a few tenths of an eV. The step from the perfect cell's highest filled level to the valence-band top is 0.50 eV, by two HSE06 runs in our DFT code on r²SCAN+rVV10's structures: the perfect supercell at its one k-point, and the crystal's own cell on a k-mesh. Having only one k-point shifts that level, usually downwards through the exact exchange, and counting the step from it cancels that error.", "A carrier is widely spread in the hybrid. In so small a cell its exchange with itself and the size correction then make its level too deep, so that isn't settled. In our tests such acceptors came out 0.15 to 0.35 eV deeper than measured.", "As the Fermi level rises through the gap, the defect's charge goes from 0 to −1, then −2. (−1/−2) isn't settled, and came out 0.16 eV above the valence-band top and 0.14 eV below the conduction-band bottom. No positive state was found to be stable in the gap.", "At a charge of −2, its 6 nearest Te (at first 2.76 to 3.11 Å away) move by up to 0.1 Å outwards and 0.6 Å inwards, and its 3 nearest Cu (at first 2.86 to 3.00 Å away) move by up to 0.5 Å outwards and 0.2 Å inwards, and two Te have formed a bond of 3.11 Å. At a charge of −1, with one unpaired electron and 36% of the atoms' spin on two Te, its 6 nearest Te (at first 2.76 to 3.11 Å away) move by up to 0.1 Å outwards and 0.7 Å inwards, and its 3 nearest Cu (at first 2.86 to 3.00 Å away) move by up to 0.6 Å outwards and 0.2 Å inwards, and two Te have formed a bond of 3.03 Å. At a charge of 0, one Te atom nearby moves 1.8 Å towards the site, and then has 3 Cu at 2.68 to 2.90 Å and 2 Te at 2.94 to 2.97 Å.", "At a charge of −1 a carrier has a wide orbital, which in so small a cell gains up to 0.11 eV too much by exchange with itself, so it may be bound that much less.", "At a charge of −2 or above, the vacancy's holes can bond the anions around it in many ways. So further starting structures brought those anions together, or moved one towards the empty site. The most promising new structures, if any, were also relaxed in r²SCAN+rVV10, and count where it finds them clearly lower. A still lower one isn't ruled out. That near the conduction-band bottom, and at so high a charge, (−1/−2) may not lie in the gap at all, given the error of the correction for the cell's size.", "Separate calculations, on this crystal or similar ones, suggest that, at a charge of −1, −2 or −4, the vacancy may have a lower structure than this search found, in which an atom of another element has left its own site for the empty one. So the values that this is estimated to change most aren't given, and others may be off by some tenths of an eV. The other values and notes are for the structures that were found, which may persist behind a barrier that wasn't calculated."]}, "run_times": {"this_property": ["Our DFT code, r²SCAN single point (12 atoms, 36 k-points): 10 s on 4 vCPUs (AMD EPYC).", "Our DFT code, r²SCAN single point (12 atoms, 360 k-points): 16 s on 16 vCPUs (AMD EPYC).", "Our DFT code, r²SCAN single point with band energies, 3 runs (12 atoms, 160 k-points): from 10 s (bands at 21 k-points) to 22 s (bands at 233 k-points) on 16 vCPUs (AMD EPYC), summing to 43 s.", "Our DFT code, r²SCAN single point with band energies (12 atoms, 80 k-points, bands at 4 k-points): 20 s on 4 vCPUs (AMD EPYC).", "Our DFT code, HSE06 single point with band energies, 4 runs (12 atoms, 64 k-points): from 6.2 min (bands at 3 k-points) to 8.2 min (bands at 11 k-points) on 16 vCPUs (AMD EPYC), summing to 30 min.", "Our DFT code, HSE06 single point (12 atoms, 64 k-points): 3.6 min on 16 vCPUs (AMD EPYC).", "Our DFT code, r²SCAN DFPT permittivity and Born charges with their ground state, stopped by an error (12 atoms, 36 k-points): 4.5 min on 16 vCPUs (AMD EPYC).", "Our DFT code, HSE06 DFPT permittivity and Born charges with their ground state (12 atoms, 36 k-points): 46 min on 32 vCPUs (AMD EPYC).", "Our DFT code, r²SCAN DFPT Γ-point phonons with their ground state (12 atoms, 36 k-points): 19 min on 16 vCPUs (AMD EPYC).", "pydefect, finite-size charge corrections, 48 runs: 2 to 3 s each on 4 vCPUs (AMD EPYC), summing to 1.8 min.", "Our DFT code, HSE06 single point of the perfect supercell for the step to the valence-band top (48 atoms, 1 k-point): 51 s on 16 vCPUs (Intel Xeon).", "Our DFT code, HSE06 single point with band edges for the step to the valence-band top (12 atoms, 84 k-points): 87 s on 16 vCPUs (Intel Xeon).", "Its runs, timed or not, include those on the perfect crystal, and the semilocal search for the defect's structures."]}}